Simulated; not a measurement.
{"formula": "TiTa8Nb2", "space_group": "C2/m", "property": "magnetic ground state among collinear orders", "method": {"name": "r²SCAN", "program": "dft", "known_error": "On metals with no moment on V to Ni or in an f shell in our tests, it told rightly whether a magnet has a net moment or is an antiferromagnet in 4 of 7, gave moments to 7 of 18 that have no magnetic order, and made weak magnets' moments several times too large. Its competing phases and elements may have used any of our builds. Put on one zero, their energies agreed within 0.13 meV per atom in nine of ten, but about one magnetic run in fifty ended in another state."}, "notes": ["The moments are spins alone, and a site's is that within a sphere whose radius is about 0.4 of its atom's shortest bond.", "A label such as Ta1 counts that element's sites, in the structure's order.", "The values with spin–orbit coupling rest on a further run, with no atom moved and the spins started along c. All the others leave it out."], "caution": "Some of these results are doubtful; see the notes after them.", "structure": {"cell": {"a": 16.817, "b": 3.306, "c": 7.362, "beta": 105.19}, "sites": [["Ti", "2a", 0, 0, 0], ["Ta", "4i", 0.0907, 0, 0.4526], ["Ta", "4i", 0.1817, 0, 0.9052], ["Ta", "4i", 0.3631, 0, 0.8211], ["Ta", "4i", 0.4555, 0, 0.2745], ["Nb", "4i", 0.2729, 0, 0.3658]], "relaxed_in": "r²SCAN", "starting_structure": "a calculated one from the Alexandria database"}, "values": {"magnetic_order": "antiferromagnetic", "kind_of_order_is_decided_in_this_method": true, "net_moment_μB_per_formula_unit": 0.0, "site_moments_μB": {"Ti": [0.56, -0.56], "Ta1": [0.05, -0.05], "Ta2": [0.05, -0.05]}, "with_spin_orbit": {"sizes_of_spin_moments_μB": {"Ti": 0.57}}, "without_it_on_the_same_k_points": {"sizes_of_spin_moments_μB": {"Ti": 0.6}}, "list_of_orders": [{"order": "the ground state's order (spins opposed in all of the Ti–Ti pairs at 3.30 Å and none at 7.38 Å)", "energy_meV_per_magnetic_atom": -4.9}, {"order": "spins opposed in all of the Ti–Ti pairs at 3.30 Å and all at 7.38 Å (0.4 μB on Ti)", "energy_meV_per_magnetic_atom": -2.1}, {"order": "no moments", "energy_meV_per_magnetic_atom": 0}]}, "ground_state": {"method": "r²SCAN", "program": "dft", "energy_above_hull_meV_per_atom": 29}, "notes_on_the_results": {"notes": ["By their coarse meshes of k-points, the list's energies can be several meV off.", "Spins are opposed in all of the Ti–Ti pairs at 3.31 Å. The spins form alternating (110) layers, 3.2 Å apart. Only some starts reach its moments, and DFT often gives such a metal moments that the real one lacks, so this one's may not be real.", "This is the lowest state found from 11 collinear starts. The list's distances and energies, per Ti, are from rougher runs with fewer k-points, on the structure relaxed from parallel spins. With the two compared states relaxed and with the full k-points, this state lies 5.5 meV per Ti below the state without moments."]}}